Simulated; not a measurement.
{"formula": "Zr3Ag2Zn4", "space_group": "P-3m1", "property": "Bader charges", "method": {"name": "r²SCAN, with Bader's analysis of the density", "program": "our DFT code", "known_error": "In our tests on over 100 crystals, our DFT code's and VASP's mean charges of an element differed by 0.01 e in the median, and by about 0.3 e at most, in perchlorates, where our DFT code's match a calculation with all the electrons."}, "notes": ["Sites are numbered by element in the order of the structure's list, and are given only where an element's atoms differ by 0.05 e or more.", "A Bader charge is not an oxidation state: in a salt it's usually smaller, and in an alloy it also counts how the atoms share the space.", "Our own script averages the atoms' charges, and gives any maximum of the density on a bond between two like atoms of a non-metal or metalloid to those atoms.", "Electrons between the atoms, as in an electride, count as an atom's unless the density has a maximum there."], "structure": {"cell": {"a": 4.618, "c": 8.533}, "sites": [["Zr", "1a", 0, 0, 0], ["Zr", "2d", "1/3", "2/3", 0.2319], ["Ag", "2d", "1/3", "2/3", 0.5748], ["Zn", "2c", 0, 0, 0.3505], ["Zn", "2d", "1/3", "2/3", 0.891]], "relaxed_in": "r²SCAN", "starting_structure": "a calculated one from the Alexandria database"}, "values": {"mean_charges_e": {"Zr": 1.17, "Ag": -0.54, "Zn": -0.61}, "charges_of_unlike_sites_e": {"Zr1": 1.0, "Zr2": 1.26, "Zn1": -0.33, "Zn2": -0.89}, "mean_basin_volumes_Å3": {"Zr": 16.4, "Ag": 19.4, "Zn": 17.4}}, "ground_state": {"method": "r²SCAN", "program": "our DFT code", "energy_above_hull_meV_per_atom": 100, "magnetic_order": "none"}, "run_times": {"this_property": ["Our DFT code, r²SCAN single point with Bader charges (9 atoms, 726 k-points): 28 s on 4 vCPUs (Intel Xeon)."]}}